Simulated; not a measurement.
{"formula": "Ba3CoNb2O9", "space_group": "P-3m1", "property": "refractive index and optical absorption", "method": {"name": "r²SCAN+U by independent particles, moved to HSE06's gap, without excitons, local fields, phonons or spin–orbit coupling", "program": "dft", "known_error": "We have no test on magnets, and in our tests on 54 other crystals with direct gaps over 1.2 eV, it missed the refractive index measured below the gap by 3% on average."}, "notes": ["In a magnet one shift for all transitions is crude, and those within an ion's own shell, which colour many such crystals, are missing.", "The onsets share the error of HSE06's gap. In our tests on 44 magnetic insulators of 3d metals, HSE06 missed the measured gap, mostly an edge of absorption, by 0.7 eV on average, and was usually too wide.", "The remaining notes are on the crystal's structure and ground state.", "In our tests on oxides, the gap in r²SCAN with a U missed measured ones by 0.5 eV on average, and was about as often too wide as too narrow.", "r²SCAN+U can choose the wrong magnetic order, or give one to a crystal that really has none."], "caution": "Some of these results are doubtful; see the notes after them.", "values": {"refractive_index_at_long_wavelengths": 2.17, "electronic_permittivity": 4.7, "refractive_index_at_589_nm": 2.23, "refractive_index_at_589_nm_by_polarisation": {"across c": 2.24, "along c": 2.22}, "birefringence_at_long_wavelengths": 0.019, "birefringence_at_589_nm": 0.02, "abbe_number": 24, "onset_of_direct_absorption_at_1_per_μm_eV": 3.83, "onset_above_band_gap_eV": 0.58, "onset_of_direct_absorption_at_10_per_μm_eV": 4.32, "direct_absorption_at_589_nm_per_μm": 0, "efficiency_of_an_ideal_solar_cell_0.5_μm_thick_by_direct_absorption_percent": 0.3}, "structure": {"cell": {"a": 5.784, "c": 7.114}, "sites": [["Ba", "1a", 0, 0, 0], ["Ba", "2d", "1/3", "2/3", 0.3357], ["Co", "1b", 0, 0, 0.5], ["Nb", "2d", "1/3", "2/3", 0.8227], ["O", "3e", 0.5, 0, 0], ["O", "6i", 0.1722, 0.8278, 0.6753]], "relaxed_in": "r²SCAN+U (U = 2.3 eV on Co)", "starting_structure": "a calculated one from the Materials Project"}, "ground_state": {"method": "r²SCAN+U", "program": "dft", "energy_above_hull_meV_per_atom": 0, "magnetic_order": "antiferromagnetic"}, "notes_on_the_results": {"notes": ["Every transition is moved up by 0.83 eV, which makes the least direct gap 3.52 eV, as in HSE06. The band gap in HSE06 is 3.25 eV, and without phonons nothing is absorbed between the two.", "The transition across r²SCAN+U's least direct gap is forbidden or nearly so: its Kane energy 2|p|²/m is under 0.01 eV. The first transition at that point whose mean Kane energy is 1 eV or more lies 1.52 eV higher.", "Direct absorption that is under 1 per μm, but can still matter in a thick piece, begins at the least direct gap of 3.52 eV.", "The polarisations' onsets lie close together: their spread, from where one reaches 1 per μm to where all do, is 0.06 eV.", "Up to 11 eV, the mean ε₂, smoothed, has peaks of 6.6 at 6.4 eV and 5.4 at 9.3 eV.", "The order of its spins splits polarisations that the given structure makes alike, so the spread of the onsets is unsure, and the birefringence may owe something to that order."]}, "run_times": {"this_property": ["HSE06 single point with band energies (30 atoms, 24 k-points, bands at 2 k-points, spin-polarised): 20 min on 16 vCPUs (AMD EPYC).", "r²SCAN+U single point with independent-particle optics, 2 runs (30 atoms, 144 k-points, spin-polarised): 1.9 min (1 k-point for the optics, 107 empty bands) and 41 min (149 empty bands) on 16 vCPUs (AMD EPYC).", "Together these used 17 vCPU-hours."]}}